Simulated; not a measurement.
{"formula": "Sc2CuAg", "space_group": "P4/mmm", "property": "orbital make-up of the electronic states", "method": {"name": "r²SCAN, with Löwdin's projections of the states", "program": "our DFT code", "known_error": "In our tests on 61 crystals, our DFT code and VASP agreed within 0.05 eV on a centre and 1 point on a share nine times in ten, but another choice of orbitals often changes a share by 10 to 60% of itself, and typically moves a centre by 0.1 eV, or by 0.3 for an early metal's d and 0.7 for a metal's p."}, "notes": ["Our DFT code projects the states on free atoms' orbitals, made orthogonal by Löwdin's method, and our own script averages over energy, so counts and shares are approximate.", "A shell's centre is the mean energy of the middle 80% of its filled states, over all its element's atoms, and its marks are the means around their 10% and 90% points. Its count includes its share of the bonds, so a formally empty shell has one too.", "Energies are from the Fermi level, and states are counted down to −12 eV, or −17 for Sc 3d. A shell may have gaps between its marks, so its centre is a mean and needn't be a level. Weight in a distant band can pull a mark far out, and the centre too.", "Densities of states are of both spins, and are converged to about 5%, except beside narrow peaks and in dips. Those at the Fermi level are averaged over about 0.1 eV, so beside a steep edge they take in its tail.", "The rest of the states lies in shells that aren't named, such as most elements' outer s, or in no orbital, as between the atoms. Most metals' empty p shells aren't projected on, so their neighbours' counts and shares take in part of that weight.", "The d shell of Sc is wide enough to take in part of the neighbours' states, so its weight in the filled states and at the Fermi level can be too high."], "caution": "The crystal's structure or ground state is in some doubt; see the notes after the results.", "structure": {"cell": {"a": 3.302, "c": 6.756}, "sites": [["Sc", "2g", 0, 0, 0.2326], ["Cu", "1c", 0.5, 0.5, 0], ["Ag", "1d", 0.5, 0.5, 0.5]], "relaxed_in": "r²SCAN", "starting_structure": "a calculated one from the Alexandria database"}, "values": {"filled_shells": {"Sc 3d": {"electrons_per_atom": 1.9, "centre_eV": -1.79, "lower_mark_eV": -4.7, "upper_mark_eV": -0.2}, "Cu 3d": {"electrons_per_atom": 9.7, "centre_eV": -3.36, "lower_mark_eV": -3.8, "upper_mark_eV": -2.8}, "Ag 4d": {"electrons_per_atom": 9.7, "centre_eV": -5.37, "lower_mark_eV": -5.8, "upper_mark_eV": -4.6}}, "states_at_the_fermi_level_per_eV_per_atom": 0.65, "mean_states_per_eV_per_atom_in_ranges_from_the_fermi_level": {"−1.5 to 0 eV": 0.59, "−0.3 to 0 eV": 0.65, "0 to 0.3 eV": 0.69, "0 to 1.5 eV": 1.01}, "shares_at_the_fermi_level_percent": {"Sc 3d": 64, "Cu 3d": 4, "Ag 4d": 2, "the rest": 30}, "states_at_the_fermi_level_per_eV_per_atom_of_its_element": {"Sc 3d": 0.83, "Cu 3d": 0.12, "Ag 4d": 0.054}}, "ground_state": {"method": "r²SCAN", "program": "our DFT code", "energy_above_hull_meV_per_atom": 1, "magnetic_order": "none"}, "notes_on_the_results": {"notes": ["Within 1.5 eV of the Fermi level the density of states, per eV and atom and averaged over about 0.1 eV, is highest (1.81) at +0.65 eV. It stays above half of that from +0.38 to +0.83 eV. Within 1.5 eV of the Fermi level it is lowest (0.24) at +1.00 eV.", "The remaining notes are on the crystal's structure and ground state.", "Learned potentials relaxed some other structures of this formula and put them higher, and DFT didn't calculate them, so one may still be lower."]}, "run_times": {"this_property": ["Our DFT code, r²SCAN single point with density of states (4 atoms, 726 k-points, 4,000-point k-mesh for the density of states): 23 s on 4 vCPUs (AMD EPYC)."]}}